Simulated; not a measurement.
{"series": "Ru(dmpd)* + O* → Ru(CH3C(CH)CHC(CH2)CH3)* + OH* (dmpd is 2,4-dimethylpentadienyl, C7H11), on the clean faces of conductors", "what_changes": "the face", "about": "These values are gathered from the members' own records, and the series may have further members that aren't given here. A pair of members is compared in the methods that have both. The methods disagree on it if two put it in opposite orders, each by more than any stated margin, and it's otherwise too close to tell if one is within that margin. Signs are counted likewise. A percentage is null where the mean size is within the margin. Agreement between methods doesn't show that they're right.", "quantities": [{"quantity": "the reaction's energy, in eV", "methods_and_checks": ["Plane-wave PAW DFT. rev-vdW-DF2 made the structures and vibrations, from starts that learned potentials proposed, and r²SCAN+rVV10, optB88-vdW and RPBE are single points on those structures. optB88-vdW is close kin to rev-vdW-DF2, so their agreement shows little, and RPBE has no dispersion, so it binds large fragments too weakly. A star marks what is adsorbed. Each fragment is alone in its cell on a clean face, where a film that grows is crowded and rough. Energies are electronic, with no zero-point energy unless they say so. Against 9 binding energies of H, O and small molecules on Ru, Rh and Ir, derived from measurements, the mean absolute error was 0.33 eV (29% of the mean size) in rev-vdW-DF2, 0.49 (43%) in r²SCAN+rVV10, 0.33 (29%) in optB88-vdW and 0.29 (25%) in RPBE. In rev-vdW-DF2, all of them were too strong. RPBE's error is mostly that of NH₃ and two alkanes, which it binds too weakly or not at all. In rev-vdW-DF2, 7 differences between them of over 0.2 eV (0.61 on average) were 25% off, and 100% had the right sign. So rev-vdW-DF2 missed our pass mark (0.2 eV and 25%, with differences under 50% off and 85% right in sign). Trends between faces are barely tested. No measured case had a halogen, a precursor or a large ligand, or was on Mo or a compound. In all 26 whole reactions that were checked against tabulated enthalpies (of metal halides, carbonyls and RuO₄), all four methods put the way from the gaseous precursor to the film too far uphill, by a mean 1.6 to 1.9 eV a molecule (47% to 57% of the mean size). Their spread doesn't show this error, and how it's shared among the steps is unknown."], "members": [{"member": "Ru(0001)", "rev-vdW-DF2": 0.37, "r²SCAN+rVV10": 0.47, "optB88-vdW": 0.4, "RPBE": 0.48}, {"member": "Ru(10-15)", "rev-vdW-DF2": -0.08, "r²SCAN+rVV10": -0.17, "optB88-vdW": 0.02, "RPBE": -0.05}], "agreement": {"margin": 0.05, "all methods but RPBE": {"on_each_member's_sign": {"agree": 1, "disagree": 0, "too_close_to_tell": 1}, "on_each_pair's_order": {"agree": 1, "disagree": 0}}, "all methods": {"on_each_member's_sign": {"agree": 1, "disagree": 0, "too_close_to_tell": 1}, "on_each_pair's_order": {"agree": 1, "disagree": 0}}, "r²SCAN+rVV10 against rev-vdW-DF2": {"on_each_member's_sign": {"agree": 2, "disagree": 0}, "on_each_pair's_order": {"agree": 1, "disagree": 0}, "mean_difference": 0.005, "mean_absolute_difference_as_percent_of_the_mean_size": 42.2, "mean_absolute_difference_in_changes_between_members_as_percent_of_their_mean_size": 42.2}, "optB88-vdW against rev-vdW-DF2": {"on_each_member's_sign": {"agree": 1, "disagree": 0, "too_close_to_tell": 1}, "on_each_pair's_order": {"agree": 1, "disagree": 0}, "mean_difference": 0.065, "mean_absolute_difference_as_percent_of_the_mean_size": 28.9, "mean_absolute_difference_in_changes_between_members_as_percent_of_their_mean_size": 15.6}, "RPBE against rev-vdW-DF2": {"on_each_member's_sign": {"agree": 1, "disagree": 0, "too_close_to_tell": 1}, "on_each_pair's_order": {"agree": 1, "disagree": 0}, "mean_difference": 0.07, "mean_absolute_difference_as_percent_of_the_mean_size": 31.1, "mean_absolute_difference_in_changes_between_members_as_percent_of_their_mean_size": 17.8}}}, {"quantity": "the barrier, as the rise from the reactants to the highest of them, the top and the products, in eV", "methods_and_checks": ["Plane-wave PAW DFT. rev-vdW-DF2 made the structures and vibrations, from starts that learned potentials proposed, and r²SCAN+rVV10, optB88-vdW and RPBE are single points on those structures. optB88-vdW is close kin to rev-vdW-DF2, so their agreement shows little, and RPBE has no dispersion, so it binds large fragments too weakly. A star marks what is adsorbed. Each fragment is alone in its cell on a clean face, where a film that grows is crowded and rough. Energies are electronic, with no zero-point energy unless they say so. Against 15 barriers of small molecules on Ru, Rh, Ir and NiAl, derived from measurements (three are those of functionals that match molecular beams, one of them RPBE), the mean absolute error was 0.41 eV (46% of the mean size) in rev-vdW-DF2, 0.50 (55%) in r²SCAN+rVV10, 0.35 (39%) in optB88-vdW and 0.16 (18%) in RPBE. On average rev-vdW-DF2 put the 7 from the gas 0.56 eV (77%) too low, the 5 splittings on the surface 0.29 eV (31%) too low and the 3 recombinations 0.28 eV (22%) too high. In rev-vdW-DF2, 29 differences between them of over 0.2 eV (0.87 on average) were 58% off, and 86% had the right sign. So rev-vdW-DF2 missed our pass mark (0.2 eV and 25%, with differences under 50% off and 85% right in sign). RPBE met it. Trends between faces are barely tested. No measured case had a halogen, a precursor or a large ligand, or was on Mo or a silicide. In all 26 whole reactions that were checked against tabulated enthalpies (of metal halides, carbonyls and RuO₄), all four methods put the way from the gaseous precursor to the film too far uphill, by a mean 1.6 to 1.9 eV a molecule (47% to 57% of the mean size). Their spread doesn't show this error, and how it's shared among the steps is unknown."], "members": [{"member": "Ru(0001)", "rev-vdW-DF2": 1.88, "r²SCAN+rVV10": 2.08, "optB88-vdW": 1.86, "RPBE": 1.64}, {"member": "Ru(10-15)", "rev-vdW-DF2": 1.71, "r²SCAN+rVV10": 1.73, "optB88-vdW": 1.82, "RPBE": 1.92}], "agreement": {"margin": 0.05, "all methods but RPBE": {"on_each_member's_sign": {"agree": 2, "disagree": 0}, "on_each_pair's_order": {"agree": 0, "disagree": 0, "too_close_to_tell": 1}}, "all methods": {"on_each_member's_sign": {"agree": 2, "disagree": 0}, "on_each_pair's_order": {"agree": 0, "disagree": 1}}, "r²SCAN+rVV10 against rev-vdW-DF2": {"on_each_member's_sign": {"agree": 2, "disagree": 0}, "on_each_pair's_order": {"agree": 1, "disagree": 0}, "mean_difference": 0.11, "mean_absolute_difference_as_percent_of_the_mean_size": 6.1, "mean_absolute_difference_in_changes_between_members_as_percent_of_their_mean_size": 105.9}, "optB88-vdW against rev-vdW-DF2": {"on_each_member's_sign": {"agree": 2, "disagree": 0}, "on_each_pair's_order": {"agree": 0, "disagree": 0, "too_close_to_tell": 1}, "mean_difference": 0.045, "mean_absolute_difference_as_percent_of_the_mean_size": 3.6, "mean_absolute_difference_in_changes_between_members_as_percent_of_their_mean_size": 76.5}, "RPBE against rev-vdW-DF2": {"on_each_member's_sign": {"agree": 2, "disagree": 0}, "on_each_pair's_order": {"agree": 0, "disagree": 1}, "mean_difference": -0.015, "mean_absolute_difference_as_percent_of_the_mean_size": 12.5, "mean_absolute_difference_in_changes_between_members_as_percent_of_their_mean_size": 264.7}}}]}